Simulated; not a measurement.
{"formula": "Ba5Ga6F2", "space_group": "P-3c1", "property": "refractive index and optical absorption", "method": {"name": "r²SCAN by independent particles, moved to HSE06's gap, without excitons, local fields, phonons or spin–orbit coupling", "program": "dft", "known_error": "In our tests on 54 crystals with direct gaps over 1.2 eV, it missed the refractive index measured below the gap by 3% on average, while Abbe numbers were about a quarter too high, and absorption near the edge was often only half the measured."}, "values": {"refractive_index_at_long_wavelengths": 3.68, "electronic_permittivity": 13.6, "refractive_index_at_589_nm": 4.5, "refractive_index_at_589_nm_by_polarisation": {"across c": 4.43, "along c": 4.65}, "birefringence_at_long_wavelengths": 0.046, "birefringence_at_589_nm": 0.223, "abbe_number": null, "onset_of_direct_absorption_at_1_per_μm_eV": 1.23, "onset_above_band_gap_eV": 0.35, "onset_of_direct_absorption_at_10_per_μm_eV": 1.41, "direct_absorption_at_589_nm_per_μm": 39, "efficiency_of_an_ideal_solar_cell_0.5_μm_thick_by_direct_absorption_percent": 21.4}, "structure": {"cell": {"a": 7.779, "c": 14.54}, "sites": [["Ba", "4d", "1/3", "2/3", 0.0202], ["Ba", "6f", 0.3524, 0, 0.25], ["Ga", "12g", 0.0213, 0.2091, 0.9243], ["F", "4d", "1/3", "2/3", 0.2046]], "relaxed_in": "r²SCAN", "starting_structure": "a guess, made by putting other elements into another crystal's structure, and relaxing or resizing it with learned potentials"}, "ground_state": {"method": "r²SCAN", "program": "dft", "energy_above_hull_meV_per_atom": 0, "magnetic_order": "none"}, "notes_on_the_results": {"notes": ["Every transition is moved up by 0.13 eV, which makes the least direct gap 1.00 eV, as in HSE06. The band gap in HSE06 is 0.88 eV, and without phonons nothing is absorbed between the two.", "The transition across r²SCAN's least direct gap, at Γ, is forbidden or nearly so: its Kane energy 2|p|²/m is under 0.01 eV. The first transition at that point whose mean Kane energy is 1 eV or more lies 0.93 eV higher.", "The polarisations' onsets lie close together: their spread, from where one reaches 1 per μm to where all do, is 0.01 eV.", "Up to 8 eV, the mean ε₂, smoothed by 0.1 eV, has peaks of 23 at 2.5 eV and 6.4 at 4.6 eV.", "Light of 589 nm lies above the direct gap, so the index there is the real part of a complex one, which we haven't tested and which can change fast with the wavelength. The mean index doesn't rise from 656 nm to 486, where it is 4.37 and 3.81, so it has no Abbe number.", "Sunlight (AM1.5G) offers 52.1 mA/cm² above the band gap of 0.88 eV, of which a film 500 nm thick on a mirror, with no reflection at its front, absorbs 39.6 by direct transitions. With only the radiative loss of a perfect absorber with that gap, a film's efficiency would be 21.4%.", "The onsets share the error of HSE06's gap. In our tests on 27 semiconductors to which it gave under 1 eV, HSE06 missed the measured gap by 0.2 eV on average.", "The remaining notes are on the crystal's structure and ground state.", "At its size, the gap in r²SCAN is typically 20 to 40% too narrow, by our tests, and can be under half the real one."]}, "run_times": {"this_property": ["HSE06 single point with band energies (26 atoms, 36 k-points, bands at 4 k-points): 2.3 min on 32 vCPUs (Intel Xeon).", "r²SCAN single point with independent-particle optics (26 atoms, 75 k-points, 326 bands, k·p interpolation between the k-points): 86 s on 16 vCPUs (Intel Xeon).", "r²SCAN single point with independent-particle optics (26 atoms, 75 k-points, 1 k-point for the optics, 91 empty bands): 26 s on 16 vCPUs (Intel Xeon).", "Together these used 1.7 vCPU-hours."]}}